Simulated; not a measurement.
{"series": "Guests making the same hops into vacancies of amorphous Ti₄₂Si₈N₅₀, in which only the guest changes", "guest": "In", "host": "amorphous Ti₄₂Si₈N₅₀", "what": "One In atom on a site of Ti, hopping into a vacancy of that site's element beside it. A real glass needn't diffuse by vacancies, which can close up, above all when it's warm.", "method": "Plane-wave PAW DFT in our DFT code, in neutral cells at the host's own lattice, with a Gaussian smearing of 0.1 eV and no vibrational terms. r²SCAN relaxed the atoms to about 0.025 eV/Å, and ran climbing-image elastic bands to 0.06, at the one k-point (¼, ¼, ¼) and without the program's default test that a top has only one unstable direction. Its energies are single points with a search for lower electronic states, on a shifted 2×2×2 mesh, with a smooth cutoff centred on 510 eV, and are extrapolated to no smearing. PBEsol and RPBE have the same structures, scaled to the host's volume in that functional, with no relaxation or search of their own, so a very low barrier can come out negative. They start from r²SCAN's state, or for a foreign guest from V to Ni afresh, with a moment on it.", "search": "The learned potential PET-MAD-S 1.6 tried 24 random vacancies, each with up to three of its nearest like atoms. 20 stayed open at both ends of a hop with a barrier, and each took its easiest such hop. r²SCAN ran 12 of them for the host's own atom, and these are among those that it confirmed. So they aren't a fair sample of all its sites, and probably favour that atom over a guest. A guest starts from that atom's band. The potential also relaxed three bowed paths for it, and r²SCAN ran the lowest that went another way, if that was about as low. Other neighbours' hops, and the vacancy's way back round the guest, weren't tried.", "definitions": "The substitution energy is that of exchanging a host atom for the guest, with both elements as reservoirs. It and the binding count from any lower state to which the host relaxed once its atom was put back (host_settled_by_eV). A vacancy's formation energy is against its own element too. The binding is positive where the guest makes the vacancy cheaper to form. The barrier is the path's top over its start. The activation over the host's own atom is the guest's barrier, less that atom's on the same hop and less the binding. An element's reference is its crystal, relaxed in each functional: body-centred tetragonal In; hexagonal close-packed Ti. A rate is (kT/h) exp(−barrier/kT), with that prefactor assumed, for a guest that is already at the start. It ignores the hop back, and so is no rate of diffusion. Neighbours lie within 0.45 Å of the sum of the two covalent radii. Charges and volumes are Bader's, and are null where the program warned of unstable basins at or beside the guest, and for Be, whose charges proved erratic. Moments are Hirshfeld's, and in a host that is otherwise no magnet a small one on the cell alone may be an artefact. atoms_near lists those within 3.6 Å of the guest, by their x, y and z from it in Å. band is at the one k-point, and gives each image's distance of the guest from its start in Å, and its energy in eV. Of the other bands, an unfinished one was usually stopped as too high, so its top is no saddle, and one to no well ends under 0.05 eV below its top. band's_warnings are the program's own codes. estimated_change_at_a_relaxed_volume_eV comes from the pressures and the bulk modulus, and isn't included in any value.", "lab_check": "This sort of host hasn't been checked. In metallic glasses, changes between guests in the main method's mean activation over the host's own atom missed those in measured activation energies of diffusion by 105% of their size.", "known_errors": "Sites differ, and one guest's barriers in one host scatter by a median 60% of their mean. A missed path leaves a barrier too high. Twice as many bowed paths from another seed moved 48 barriers by a mean of 0.000 eV (0.0% of their mean size). Going from the one k-point to the mesh moved 1309 barriers of voids and vacancies by a mean of 0.05 eV (5% of their mean size), and a 3×3×3 mesh then moved 16 voids' barriers by a mean of 0.02 eV (1% of their mean size). VASP's r²SCAN, on the same structures, differed from 23 barriers by a mean of 0.005 eV (0.5% of their mean size). The test of a top's order left 13 voids' barriers unchanged, 12 of them in metallic glasses. Three more, in trial cells of nitrides, gave no comparison, as the repeat found a lower start. No larger cell was tried.", "the_host": {"cells": "3 periodic cells with no surface, chosen from four or five for a low energy and no strong Bragg peak, though so small a cell can be partly ordered or demixed. Learned potentials quenched them from the melt (NEP89, under 1 GPa, at about 100 and 400 K/ps; PET-MAD-S 1.6 at about 200 K/ps), with springs to keep hot anions from pairing. The learned PET-MAD-S 1.6 annealed each briefly and kept whichever of 560 or more local disturbances, swaps of unlike atoms among them, lowered it, and r²SCAN relaxed it to about zero stress. Such a glass can still settle further, and a deposited film can be more porous, less pure or crystalline.", "atoms_in_a_cell": {"N": 60, "Si": 10, "Ti": 50}, "in_r²SCAN_without_spin": {"density_g_cm3": 4.37, "one_cell's_rough_bulk_modulus_GPa": 180, "states_at_the_Fermi_level_per_eV_and_atom": 0.34, "mean_Bader_charges_e": {"N": -1.82, "Si": 1.97, "Ti": 1.79}}}, "over_the_hops": {"on_Ti_sites": {"substitution_energy_eV": {"count": 4, "mean": {"r²SCAN": 3.82, "PBEsol": 3.86, "RPBE": 3.82}, "r²SCAN's_range": [2.66, 4.51], "r²SCAN's_standard_error": 0.4, "methods'_agreement_beyond_0.05_eV": {"on_each_member's_sign": {"agree": 4, "disagree": 0}, "on_each_pair's_order": {"agree": 5, "disagree": 1}}}, "binding_to_the_vacancy_eV": {"count": 3, "mean": {"r²SCAN": 0.39, "PBEsol": 0.37, "RPBE": 0.39}, "r²SCAN's_range": [-0.03, 0.61], "r²SCAN's_standard_error": 0.21, "methods'_agreement_beyond_0.05_eV": {"on_each_member's_sign": {"agree": 2, "disagree": 0, "too_close_to_tell": 1}, "on_each_pair's_order": {"agree": 2, "disagree": 1}}}, "barrier_eV": {"count": 3, "mean": {"r²SCAN": 0.56, "PBEsol": 0.51, "RPBE": 0.46}, "r²SCAN's_range": [0.23, 0.81], "r²SCAN's_standard_error": 0.17, "methods'_agreement_beyond_0.05_eV": {"on_each_member's_sign": {"agree": 3, "disagree": 0}, "on_each_pair's_order": {"agree": 2, "disagree": 0, "too_close_to_tell": 1}}}, "activation_over_the_host's_own_atom_eV": {"count": 3, "mean": {"r²SCAN": -0.94, "PBEsol": -0.95, "RPBE": -0.9}, "r²SCAN's_range": [-1.56, 0.11], "r²SCAN's_standard_error": 0.52, "methods'_agreement_beyond_0.05_eV": {"on_each_member's_sign": {"agree": 3, "disagree": 0}, "on_each_pair's_order": {"agree": 2, "disagree": 1}}}}}, "hops": [{"hop": 1, "cell": 1, "between_sites_of": "Ti", "barrier_eV": {"r²SCAN": 0.64, "PBEsol": 0.65, "RPBE": 0.52}, "end_over_start_eV": {"r²SCAN": 0.17, "PBEsol": 0.29, "RPBE": 0.09}, "substitution_energy_eV": {"r²SCAN": 4.01, "PBEsol": 4.17, "RPBE": 4.04}, "binding_to_the_vacancy_eV": {"r²SCAN": 0.6, "PBEsol": 0.86, "RPBE": 0.58}, "activation_over_the_host's_own_atom_eV": {"r²SCAN": -1.35, "PBEsol": -1.62, "RPBE": -1.31}, "barrier_of_the_host's_own_atom_eV": {"r²SCAN": 1.4, "PBEsol": 1.41, "RPBE": 1.25}, "vacancy's_formation_energy_with_no_guest_eV": {"r²SCAN": 3.11, "PBEsol": 3.57, "RPBE": 2.77}, "log10_of_the_hop's_rate_per_s": {"100 °C": {"r²SCAN": 4.2, "PBEsol": 4.1, "RPBE": 5.9, "spread": 1.8}, "400 °C": {"r²SCAN": 8.4, "PBEsol": 8.3, "RPBE": 9.3, "spread": 1.0}}, "in_r²SCAN": {"with_no_vacancy": {"distance_from_the_site_Å": 0.2, "neighbours": {"N": {"count": 4, "shortest_Å": 2.07, "mean_Å": 2.15}, "Si": {"count": 2, "shortest_Å": 2.93, "mean_Å": 2.94}, "Ti": {"count": 7, "shortest_Å": 2.9, "mean_Å": 3.13}}, "charge_e": 1.57, "volume_Å³": 12.6, "moment_μB": 0.0, "cell's_moment_μB": 0.5}, "at_the_start": {"neighbours": {"N": {"count": 4, "shortest_Å": 2.1, "mean_Å": 2.14}, "Ti": {"count": 6, "shortest_Å": 3.01, "mean_Å": 3.19}}, "charge_e": 1.56, "volume_Å³": 13.9, "moment_μB": 0.0, "cell's_moment_μB": 0.8, "atoms_near": "N -1.36 -1.48 0.58; N -0.74 0.40 -1.97; N 1.94 -0.90 -0.03; N 0.47 1.70 1.27; N 1.80 2.00 -1.28; Ti -1.09 0.11 2.80; Si 1.67 2.56 0.34; Ti 2.69 0.28 -1.54; Ti 1.49 -2.56 -1.11; Si -1.03 2.63 1.43; Ti 0.20 1.97 -2.53; N -2.30 1.49 1.70; Ti -3.07 -1.13 -0.26; N 1.74 -1.13 -2.64; Ti -0.18 -1.09 -3.19; N -1.34 3.13 -0.15; Ti -1.21 -3.28 -0.33; Ti 3.37 -0.33 1.13"}, "at_the_top": {"neighbours": {"N": {"count": 3, "shortest_Å": 2.06, "mean_Å": 2.09}, "Ti": {"count": 5, "shortest_Å": 2.76, "mean_Å": 3.19}}, "charge_e": 1.49, "volume_Å³": 15.0, "moment_μB": 0.0, "cell's_moment_μB": 0.8, "atoms_near": "N -1.60 -1.24 -0.35; N 1.79 -0.65 -0.79; N 0.26 2.08 0.56; N -0.55 -1.23 2.36; Ti -1.45 0.61 2.26; N -0.98 0.77 -2.80; N 2.26 -0.35 2.19; Ti 1.23 -2.25 -1.89; Ti 3.20 0.01 0.38; Si 1.46 2.91 -0.38; Si -1.25 2.96 0.64; N -2.53 1.85 0.96; Ti 2.39 0.60 -2.27; Ti 1.53 1.93 2.40; N 1.58 2.34 -1.99; N -0.20 1.74 3.07; Ti -3.29 -0.82 -1.08; Ti -2.34 -2.11 1.67; Ti -1.50 -3.02 -1.17"}, "moving_most_across_the_top": "the guest", "at_the_end": {"neighbours": {"N": {"count": 4, "shortest_Å": 2.12, "mean_Å": 2.18}, "Si": {"count": 1, "shortest_Å": 2.74, "mean_Å": 2.74}, "Ti": {"count": 8, "shortest_Å": 2.87, "mean_Å": 3.05}}, "charge_e": 1.21, "volume_Å³": 14.0, "moment_μB": 0.0, "cell's_moment_μB": 0.4}, "jump_Å": 2.43, "neighbours_left_behind": 6, "other_atoms_that_moved_over_1_Å": [], "band": [[0.0, 0.0], [0.9, 0.64], [1.6, 0.43], [2.0, 0.32], [2.3, 0.17], [2.4, 0.14], [2.4, 0.1]], "moved_with_spin": false, "rise_in_the_cell's_pressure_from_start_to_top_GPa": 0.43, "estimated_change_at_a_relaxed_volume_eV": {"barrier": -0.01}}}, {"hop": 2, "cell": 1, "between_sites_of": "Ti", "doubts": ["Some of these results are doubtful; see the notes after them."], "barrier_eV": {"r²SCAN": 0.23, "PBEsol": 0.21, "RPBE": 0.16}, "end_over_start_eV": {"r²SCAN": -0.58, "PBEsol": -0.71, "RPBE": -0.51}, "substitution_energy_eV": {"r²SCAN": 4.1, "PBEsol": 4.09, "RPBE": 4.15}, "binding_to_the_vacancy_eV": {"r²SCAN": 0.61, "PBEsol": 0.54, "RPBE": 0.72}, "activation_over_the_host's_own_atom_eV": {"r²SCAN": -1.56, "PBEsol": -1.48, "RPBE": -1.57}, "barrier_of_the_host's_own_atom_eV": {"r²SCAN": 1.17, "PBEsol": 1.16, "RPBE": 1.02}, "log10_of_the_hop's_rate_per_s": {"100 °C": {"r²SCAN": 9.8, "PBEsol": 10.0, "RPBE": 10.7, "spread": 0.9}, "400 °C": {"r²SCAN": 11.5, "PBEsol": 11.5, "RPBE": 11.9, "spread": 0.4}}, "in_r²SCAN": {"with_no_vacancy": {"distance_from_the_site_Å": 0.7, "neighbours": {"N": {"count": 2, "shortest_Å": 2.14, "mean_Å": 2.16}, "Ti": {"count": 8, "shortest_Å": 2.6, "mean_Å": 2.91}}, "charge_e": 0.37, "volume_Å³": 19.1, "moment_μB": 0.0}, "at_the_start": {"neighbours": {"N": {"count": 3, "shortest_Å": 2.07, "mean_Å": 2.16}, "Si": {"count": 1, "shortest_Å": 2.62, "mean_Å": 2.62}, "Ti": {"count": 6, "shortest_Å": 2.68, "mean_Å": 3.06}}, "charge_e": 1.02, "volume_Å³": 16.3, "moment_μB": 0.0, "atoms_near": "N -0.30 1.38 -1.52; N -0.72 -1.98 0.36; N -1.44 1.35 1.15; Si 2.47 0.75 -0.45; Ti 1.91 -0.84 1.68; N 0.17 -0.98 2.64; Ti -1.92 -2.00 -1.08; Ti -1.21 2.73 -0.43; Ti -1.46 0.07 2.69; Ti -1.88 0.70 -2.48; N -1.08 -1.19 -2.81; N 2.82 0.99 1.30; Ti 0.60 -3.36 -0.19; N 0.57 3.37 0.67"}, "at_the_top": {"neighbours": {"N": {"count": 2, "shortest_Å": 2.06, "mean_Å": 2.1}, "Si": {"count": 1, "shortest_Å": 2.56, "mean_Å": 2.56}, "Ti": {"count": 6, "shortest_Å": 2.7, "mean_Å": 3.09}}, "charge_e": 0.88, "volume_Å³": 17.4, "moment_μB": 0.0, "cell's_moment_μB": 0.3, "atoms_near": "N -0.61 1.71 -0.97; N -1.01 -1.67 0.88; Si 2.25 1.22 -0.01; Ti 1.55 -0.53 2.15; N -1.31 -0.86 -2.23; Ti -2.23 -1.71 -0.55; Ti -2.20 1.02 -1.96; Ti 0.31 -3.11 0.32; N 1.33 -2.46 -1.43; N -1.87 1.82 1.76; N -0.14 -0.68 3.16; N 2.43 1.30 1.76; Ti -1.52 2.93 0.16; N 1.94 -2.41 1.37; Ti 0.34 2.22 -2.55; N 1.68 0.38 -2.95"}, "moving_most_across_the_top": "the guest", "at_the_end": {"neighbours": {"N": {"count": 4, "shortest_Å": 2.16, "mean_Å": 2.31}, "Si": {"count": 1, "shortest_Å": 2.65, "mean_Å": 2.65}, "Ti": {"count": 10, "shortest_Å": 2.72, "mean_Å": 3.14}}, "charge_e": 0.93, "volume_Å³": 15.6, "moment_μB": 0.0}, "jump_Å": 1.63, "neighbours_left_behind": 3, "other_atoms_that_moved_over_1_Å": [], "band": [[0.0, 0.0], [0.2, 0.09], [0.7, 0.19], [1.2, 0.03], [1.5, -0.21], [1.6, -0.57], [1.6, -0.6], [1.6, -0.64]], "other_bands'_tops_eV": ["0.19"], "moved_with_spin": false, "rise_in_the_cell's_pressure_from_start_to_top_GPa": 0.25, "estimated_change_at_a_relaxed_volume_eV": {"barrier": -0.02}}, "notes_on_the_results": {"doubts": ["At the start, a host atom lies over 1 Å from its place in the hop of the host's own atom."]}}, {"hop": 3, "cell": 2, "between_sites_of": "Ti", "no_barrier": "The guest hardly rests at its start, as its path rises by under 0.05 eV, on the band or in the single points.", "no_binding": "The guest's places with and without the vacancy are 1.7 Å apart, so the difference between two sites might count as binding.", "doubts": ["At the start, the guest lies over 1 Å from its place in the hop of the host's own atom."], "substitution_energy_eV": {"r²SCAN": 4.51, "PBEsol": 4.53, "RPBE": 4.51}, "barrier_of_the_host's_own_atom_eV": {"r²SCAN": 0.87, "PBEsol": 0.89, "RPBE": 0.82}, "vacancy's_formation_energy_with_no_guest_eV": {"r²SCAN": 3.94, "PBEsol": 4.28, "RPBE": 3.41}, "in_r²SCAN": {"with_no_vacancy": {"distance_from_the_site_Å": 0.3, "neighbours": {"N": {"count": 6, "shortest_Å": 2.16, "mean_Å": 2.3}, "Ti": {"count": 8, "shortest_Å": 2.74, "mean_Å": 3.1}}, "charge_e": 1.61, "volume_Å³": 12.6, "moment_μB": 0.0, "cell's_moment_μB": 0.6}, "at_the_start": {"neighbours": {"N": {"count": 4, "shortest_Å": 2.02, "mean_Å": 2.16}, "Ti": {"count": 6, "shortest_Å": 2.92, "mean_Å": 3.16}}, "charge_e": 1.59, "volume_Å³": 15.1, "moment_μB": 0.0, "cell's_moment_μB": 0.9, "atoms_near": "N 0.63 0.76 1.76; N 0.51 -0.36 -2.05; N -0.90 -2.02 0.26; N -2.04 0.52 -0.82; Ti -2.55 -1.29 -0.61; N 2.97 0.49 -0.25; Ti -1.17 0.02 -2.80; Ti 2.28 1.48 1.41; Ti 0.11 -2.60 -1.88; Ti 2.43 -0.69 -2.08; N -1.04 2.81 1.44; Si -1.75 -2.17 1.85; N 2.01 -2.45 -1.09; Ti -0.84 1.53 2.94; N 1.78 2.98 0.10; N 2.32 -2.15 1.50; N -1.85 -1.80 -2.47; Ti 2.55 2.09 -1.44"}}}, {"hop": 4, "cell": 3, "between_sites_of": "Ti", "doubts": ["Some of these results are doubtful; see the notes after them."], "barrier_eV": {"r²SCAN": 0.81, "PBEsol": 0.67, "RPBE": 0.71}, "end_over_start_eV": {"r²SCAN": -0.29, "PBEsol": -0.45, "RPBE": -0.3}, "substitution_energy_eV": {"r²SCAN": 2.66, "PBEsol": 2.65, "RPBE": 2.57}, "binding_to_the_vacancy_eV": {"r²SCAN": -0.03, "PBEsol": -0.28, "RPBE": -0.13}, "activation_over_the_host's_own_atom_eV": {"r²SCAN": 0.11, "PBEsol": 0.25, "RPBE": 0.17}, "barrier_of_the_host's_own_atom_eV": {"r²SCAN": 0.74, "PBEsol": 0.69, "RPBE": 0.67}, "vacancy's_formation_energy_with_no_guest_eV": {"r²SCAN": 3.92, "PBEsol": 4.15, "RPBE": 3.42}, "log10_of_the_hop's_rate_per_s": {"100 °C": {"r²SCAN": 1.9, "PBEsol": 3.9, "RPBE": 3.3, "spread": 2.0}, "400 °C": {"r²SCAN": 7.1, "PBEsol": 8.1, "RPBE": 7.8, "spread": 1.0}}, "in_r²SCAN": {"with_no_vacancy": {"distance_from_the_site_Å": 0.6, "neighbours": {"N": {"count": 2, "shortest_Å": 2.18, "mean_Å": 2.21}, "Si": {"count": 2, "shortest_Å": 2.69}, "Ti": {"count": 6, "shortest_Å": 3.18, "mean_Å": 3.31}}, "charge_e": 0.83, "volume_Å³": 18.1, "moment_μB": 0.0}, "at_the_start": {"neighbours": {"N": {"count": 2, "shortest_Å": 2.05, "mean_Å": 2.15}, "Si": {"count": 1, "shortest_Å": 2.63, "mean_Å": 2.63}, "Ti": {"count": 3, "shortest_Å": 2.97, "mean_Å": 3.26}}, "charge_e": 1.13, "volume_Å³": 17.0, "moment_μB": 0.0, "atoms_near": "N 0.70 -1.88 0.44; N -1.92 -0.79 -0.84; N 1.58 1.75 1.13; Si -0.50 2.17 -1.41; N -0.39 0.67 2.67; Ti -0.32 2.35 1.78; N 2.96 -0.44 -0.77; Si -2.68 -1.61 0.42; Si 0.50 0.09 -3.34; Si 0.50 -3.32 -0.45; Ti 2.67 -2.02 0.64; Ti -1.28 -1.89 -2.54; N -2.60 -1.08 2.04; N -0.44 3.45 -0.12; Ti 1.67 3.14 -0.21; Ti 3.36 0.98 0.69"}, "at_the_top": {"neighbours": {"N": {"count": 3, "shortest_Å": 1.97, "mean_Å": 2.13}, "Si": {"count": 1, "shortest_Å": 2.89, "mean_Å": 2.89}, "Ti": {"count": 3, "shortest_Å": 3.01, "mean_Å": 3.12}}, "charge_e": 1.58, "volume_Å³": 17.2, "moment_μB": 0.0, "atoms_near": "N 0.96 -1.42 -0.97; N -0.30 1.22 1.63; N -2.18 -0.60 0.71; N 1.58 2.12 -0.16; N -1.68 -0.20 -2.08; Si -2.53 -1.06 -0.89; Ti -2.28 1.17 1.57; Ti -0.32 2.94 0.62; Ti 2.92 -1.52 -0.57; Si 0.67 -2.89 -1.75; N -0.60 -1.81 2.90; N -2.40 2.63 0.19"}, "moving_most_across_the_top": "the guest", "at_the_end": {"neighbours": {"N": {"count": 4, "shortest_Å": 2.05, "mean_Å": 2.15}, "Ti": {"count": 3, "shortest_Å": 3.09, "mean_Å": 3.16}}, "charge_e": 1.59, "volume_Å³": 16.1, "moment_μB": 0.0}, "jump_Å": 2.69, "neighbours_left_behind": 4, "other_atoms_that_moved_over_1_Å": [], "band": [[0.0, 0.0], [0.3, 0.04], [0.3, 0.14], [0.1, 0.25], [0.5, 0.51], [0.8, 0.57], [1.0, 0.66], [1.4, 0.77], [1.9, 0.55], [2.4, -0.11], [2.7, -0.31]], "moved_with_spin": false, "rise_in_the_cell's_pressure_from_start_to_top_GPa": 0.25, "estimated_change_at_a_relaxed_volume_eV": {"barrier": -0.02}}, "notes_on_the_results": {"doubts": ["For the host's own atom: The motion across the top is chiefly that of other atoms, so the barrier of the hopping atom's own step may differ."]}}], "run_times": ["r²SCAN relaxations and elastic bands in our DFT code, for a hop into a vacancy, 4 runs (119 atoms): 31 to 42 s each on one H200.", "searches for lower electronic states, and single points in r²SCAN, PBEsol and RPBE, in our DFT code, 6 runs (119 to 120 atoms): 40 to 140 s each on one H200.", "a search for paths on the learned potential PET-MAD-S 1.6, 4 runs (119 atoms): 703 to 1,102 s each on 4 vCPUs (AMD EPYC).", "r²SCAN relaxations and elastic bands in our DFT code, for a hop into a vacancy, 4 runs (119 atoms): 33 to 63 s each on one H100.", "searches for lower electronic states, and single points in r²SCAN, PBEsol and RPBE, in our DFT code, 9 runs (119 to 120 atoms): 40 to 148 s each on one H100.", "r²SCAN relaxations in our DFT code, of a guest on the host's site, 4 runs (120 atoms): 114 to 254 s each on 8 vCPUs (AMD EPYC, Intel Xeon).", "r²SCAN relaxation of an element's crystal in our DFT code, 2 runs (1 to 2 atoms): 12 to 19 s each on 8 vCPUs (AMD EPYC).", "PBEsol relaxation of an element's crystal in our DFT code, 2 runs (1 to 2 atoms): 8 to 16 s each on 8 vCPUs (AMD EPYC).", "RPBE relaxation of an element's crystal in our DFT code, 2 runs (1 to 2 atoms): 8 to 20 s each on 8 vCPUs (AMD EPYC)."]}